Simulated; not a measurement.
{"formula": "LaAuBi2", "space_group": "P4/nmm", "property": "phonon-limited electrical resistivity", "method": {"name": "An attempt at harmonic phonons and their coupling to the electrons by linear response in r²SCAN, without spin–orbit coupling", "program": "dft", "known_error": "In our tests, several metals that have been made had an imaginary phonon in PBEsol, and of the 48 that didn't, three had one in r²SCAN."}, "notes": ["The second relaxation and the linear response have no dispersion forces."], "caution": "The crystal's structure or ground state is in some doubt; see the notes after the results.", "values": {"resistivity_300K_microohm_cm": null}, "structure": {"origin_choice": 2, "cell": {"a": 4.67, "c": 10.137}, "sites": [["La", "2c", 0.25, 0.25, 0.2373], ["Au", "2a", 0.75, 0.25, 0], ["Bi", "2b", 0.75, 0.25, 0.5], ["Bi", "2c", 0.25, 0.25, 0.8199]], "relaxed_in": "r²SCAN+rVV10", "starting_structure": "a calculated one from the Materials Project"}, "ground_state": {"method": "r²SCAN+rVV10", "program": "dft", "energy_above_hull_meV_per_atom": 54, "magnetic_order": "none"}, "notes_on_the_results": {"notes": ["No value is given. In r²SCAN it has an imaginary harmonic phonon, of 1.9i meV at q = (0.5, 0.5, 0) in the reciprocal axes of the cell that is given, which is small enough to be an error of the meshes or the functional. Over the two modes of that frequency, Au has 55% of the atoms' mean square displacement and Bi 41%. That displacement is 57% in the plane of a and b and 43% along c. Of the mean square motion between Au and its nearest neighbours (Bi), nearly all is across the bonds. The interpolated phonons have a larger imaginary one, of 2.3i meV, which may be a real instability or the interpolation's fault. There were 2 runs, in which the phonons' mesh, the k-points and the Fermi surface's mesh stood for supercells of the following widths. At 13, 40 and 80 Å, a calculated phonon was imaginary, at 1.8i meV. At 17, 34 and 101 Å, a calculated phonon was imaginary, at 1.9i meV. No larger mesh was tried, by our limits on a calculation's memory and time. For the linear response, the crystal was first relaxed again in r²SCAN, where its volume is 2.0% larger. Spin–orbit coupling is left out, which may matter with Au and Bi.", "The remaining notes are on the crystal's structure and ground state.", "Learned potentials relaxed some other structures of this formula and put them higher, and DFT didn't calculate them, so one may still be lower."]}, "run_times": {"this_property": ["r²SCAN single point, 2 runs (8 atoms): 6 s (75 k-points) and 14 s (384 k-points) on 4 vCPUs (AMD EPYC).", "r²SCAN relaxation (8 atoms, 192 k-points, 5 steps): 16 s on 4 vCPUs (AMD EPYC).", "r²SCAN DFPT electron–phonon coupling with its ground state, Boltzmann resistivity and Eliashberg equations, completed despite an imaginary phonon, 2 runs (8 atoms): 16 min (128 k-points, 16-point q-mesh, 3,456-point fine k- and q-mesh) and 28 min (216 k-points, 8-point q-mesh, 1,728-point fine k- and q-mesh) on 60 vCPUs (Intel Xeon).", "Together these used 44 vCPU-hours."]}}